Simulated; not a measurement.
{"material": "amorphous SiO₂/largely crystalline HfO₂ with an oxide layer of 50% In and 50% Li", "family": "dipole layers between amorphous silica and largely crystalline hafnia", "design": {"dopant": "Li", "codopant": "In", "share": 50}, "added_cations_1e14_per_cm2": {"In": 3.63, "Li": 3.63}, "method": "Learned potentials made this structure. NEP89 quenched the two films, and PET-MAD relaxed them, and then, with every mass set to 25 u, melted the middle of the stack at 5000 K, held it at 3200 K for 4.5 ps, cooled it to 1400 K in 9 ps and then to 100 K, and relaxed it. r²SCAN at 500 eV (PAW, Γ point, dipole correction) then relaxed it for up to 12 steps, towards 0.12 eV/Å. Atoms tagged 0 stayed where the potentials put them, and those tagged 2 moved as one body. The undoped stacks' and crystalline oxides' values were calculated beforehand in the DFT code, with the same PAW files. A threshold shift is the vacuum step of a blank, which is the same stack with a layer of HfO₂, less this stack's.", "check_against_measurements": "This method missed its check: for six elements, differences between mean shifts were 0.32 V off, where 0.25 was allowed and predicting no change gives 0.44. That supports a large change's direction, and not its size. The other quantities are unchecked. No measured shift was compared for In. No measured shift was compared for Li.", "limits": "There is no silicon channel, gate metal or fixed charge, and the layer was put at the interface by hand. The potentials have no explicit long-range electrostatics. PET-MAD's energies favour large dipoles more than r²SCAN's do, so it probably exaggerates differences between layers. The slab's free faces can set its gap. The melt's height is fixed by an assumed volume for each oxide, which the added thickness mostly repeats.", "note": "This is one small glass. Its step scatters from glass to glass by 0.6 to 1.2 V, depending on the layer, so only the mean of many is a prediction. A state's shares are as the DFT code divides it among the atoms, and another division would give other shares.", "zero_of_the_shifts": "The blank only adds HfO₂ to HfO₂, which should shift nothing, yet its vacuum step lies 0.26 ± 0.05 V from that of the stack with no layer, for an unknown cause. So the zero of these shifts is unsure by about that much, and those from the blank were mostly more negative than the measured ones.", "threshold_shift_of_all_cells_V": {"mean": -0.662, "standard_error": 0.074, "cells": 127, "mean_from_the_stack_with_no_layer": -0.394}, "r2SCAN": {"vacuum_step_hafnia_less_silica_eV": -1.24, "slab_gap_eV": 3.169, "highest_filled_state_shares": {"O": 0.93, "Si": 0.04, "Hf": 0.0, "Li": 0.03, "In": 0.0}, "lowest_empty_state_shares": {"O": 0.55, "Si": 0.05, "Hf": 0.04, "Li": 0.03, "In": 0.33}, "threshold_shift_V": -0.142, "largest_force_left_eV_per_angstrom": 0.116, "dopants": {"In": {"effective_coordination_number": 4.34, "oxygen_bond_angstrom": 2.087, "share_of_its_oxygens_on_Si": 0.57, "share_of_its_oxygens_on_Hf": 0.5}, "Li": {"effective_coordination_number": 2.81, "oxygen_bond_angstrom": 1.89, "share_of_its_oxygens_on_Si": 0.33, "share_of_its_oxygens_on_Hf": 0.67}}, "Si_O_Si_bridges": 42, "oxygens_on_one_Si": 12, "O_O_bonds": 0}, "structure_from_the_learned_potentials": {"cell_angstrom": [10.5, 10.5, 28.0], "elements": "O O O O O O O O Si O Si O O O Si O Si O O Si O Si O O Si Si Si O O O Si O O O Si O Si O O O Si O O O O O O O O Si Si Si Si O Si O O O O Si O O Si O Si O Si O O O Si Si Hf O O Hf Hf O O O O Hf O O O O O Hf O Hf O O O O Hf O O Hf O Hf O Hf O O O O O O Hf O O O O Hf Hf Hf O Hf O O Hf O O O Hf O Hf O O O Hf Hf O O Hf O Hf O O O Hf O Hf O O O Li In In O O O O Li Li Li O In In O", "tags": "0010101011011011001010000001111001010101011010001010001011110011101010112121222212122121111211212112121222112222121121221121221221221121111212111111111111111111", "positions_angstrom": [[5.346, 7.885, 5.425], [6.791, 5.822, 5.826], [6.562, 7.867, 9.589], [0.037, 2.566, 6.641], [5.341, 4.2, 11.246], [3.437, 4.273, 8.06], [7.656, 8.826, 13.446], [1.665, 0.792, 5.673], [3.869, 8.763, 11.389], [6.587, 2.103, 9.831], [1.586, 2.216, 6.435], [7.395, 5.287, 9.868], [9.208, 1.108, 12.677], [2.336, 8.826, 7.171], [7.706, 0.976, 9.462], [1.799, 3.531, 9.895], [7.77, 0.373, 6.274], [4.191, 5.452, 5.801], [7.748, 3.056, 11.909], [1.474, 7.513, 7.648], [5.241, 1.754, 12.073], [8.383, 5.905, 6.095], [7.542, 0.557, 7.869], [5.347, 9.317, 7.621], [9.937, 8.491, 5.885], [5.214, 8.133, 8.736], [2.143, 9.734, 5.81], [0.478, 6.51, 11.581], [5.171, 8.494, 12.327], [4.047, 8.24, 9.842], [9.157, 2.29, 11.544], [5.153, 6.782, 7.821], [8.458, 3.424, 7.96], [2.46, 2.003, 11.894], [2.932, 2.97, 8.875], [3.648, 10.339, 11.272], [5.375, 6.476, 6.224], [6.008, 7.072, 14.451], [8.534, 5.994, 7.72], [0.195, 8.987, 12.466], [9.028, 3.075, 6.462], [6.795, 9.446, 17.136], [9.968, 5.052, 9.572], [8.937, 9.77, 5.975], [2.631, 7.983, 12.046], [9.098, 7.178, 5.348], [3.725, 9.862, 5.369], [1.899, 6.135, 6.868], [9.133, 1.693, 10.022], [8.52, 4.809, 8.831], [6.422, 7.773, 13.081], [2.922, 4.879, 6.629], [5.168, 9.394, 5.993], [10.449, 7.977, 7.34], [6.728, 3.737, 16.171], [0.84, 8.941, 5.106], [7.634, 10.174, 10.42], [10.492, 3.18, 11.817], [7.939, 3.719, 15.096], [1.59, 3.322, 11.494], [6.382, 10.398, 5.56], [2.355, 1.893, 7.821], [1.097, 7.666, 12.565], [3.947, 2.071, 9.765], [6.218, 2.91, 11.235], [8.192, 1.866, 5.766], [3.834, 1.43, 11.262], [2.261, 3.598, 5.837], [1.23, 7.13, 9.222], [8.988, 4.465, 5.611], [10.455, 6.53, 10.077], [7.487, 6.837, 10.39], [3.974, 2.389, 22.469], [5.327, 3.848, 15.367], [2.685, 4.142, 22.839], [8.12, 9.246, 18.726], [1.309, 4.141, 21.369], [0.186, 9.391, 21.072], [7.966, 5.884, 20.878], [7.961, 9.386, 20.878], [1.629, 2.343, 17.1], [3.971, 9.389, 22.47], [4.042, 0.955, 18.782], [5.44, 5.89, 21.071], [5.125, 7.639, 22.89], [6.819, 4.116, 19.312], [2.713, 9.389, 20.886], [3.432, 3.069, 15.858], [0.081, 4.416, 15.401], [0.121, 4.228, 17.446], [6.848, 5.223, 16.899], [7.931, 7.638, 22.83], [9.503, 2.494, 17.189], [4.384, 1.32, 15.897], [1.308, 7.642, 21.371], [1.431, 5.921, 17.355], [2.68, 0.639, 22.84], [2.731, 9.582, 18.722], [4.367, 6.598, 17.722], [3.976, 5.889, 22.467], [9.264, 0.479, 18.647], [6.56, 4.14, 21.364], [6.776, 0.636, 19.177], [10.371, 7.642, 22.894], [5.127, 4.14, 22.891], [2.683, 7.642, 22.842], [9.27, 4.161, 18.992], [4.257, 9.344, 17.559], [9.219, 9.389, 22.462], [2.716, 5.893, 20.885], [0.189, 2.391, 21.073], [5.435, 9.391, 21.074], [6.716, 2.46, 17.209], [9.221, 2.39, 22.462], [5.475, 0.508, 17.377], [1.596, 4.944, 14.24], [5.122, 0.64, 22.893], [2.718, 2.417, 18.85], [7.929, 0.642, 22.827], [10.37, 0.64, 22.891], [0.197, 7.581, 17.695], [9.399, 5.949, 17.223], [7.932, 4.142, 22.84], [6.849, 7.564, 19.184], [6.552, 0.641, 21.361], [7.963, 2.398, 20.878], [0.183, 0.744, 17.244], [0.192, 5.892, 21.078], [10.374, 4.138, 22.893], [1.477, 0.716, 19.202], [1.306, 0.641, 21.369], [9.221, 5.888, 22.464], [9.476, 7.682, 19.212], [1.873, 7.67, 19.169], [6.555, 7.641, 21.361], [3.683, 3.898, 17.866], [2.899, 5.76, 18.671], [2.202, 2.986, 14.433], [3.186, 5.203, 15.333], [2.714, 2.387, 20.887], [7.934, 5.753, 18.744], [5.437, 2.391, 21.073], [8.094, 2.402, 18.769], [1.498, 4.122, 19.24], [2.169, 4.601, 12.284], [7.113, 6.809, 11.962], [3.905, 5.084, 11.66], [5.007, 6.008, 15.856], [8.076, 9.561, 15.402], [7.032, 0.777, 14.966], [9.036, 7.405, 10.206], [9.858, 0.406, 15.46], [9.204, 8.717, 16.914], [5.459, 1.252, 14.121], [5.491, 8.049, 17.966], [8.92, 5.322, 15.396], [1.254, 9.427, 17.333], [8.743, 1.926, 14.629], [8.906, 9.63, 11.885], [1.163, 6.938, 13.994]]}, "structure_after_r2SCAN": {"cell_angstrom": [10.5, 10.5, 28.0], "elements": "O O O O O O O O Si O Si O O O Si O Si O O Si O Si O O Si Si Si O O O Si O O O Si O Si O O O Si O O O O O O O O Si Si Si Si O Si O O O O Si O O Si O Si O Si O O O Si Si Hf O O Hf Hf O O O O Hf O O O O O Hf O Hf O O O O Hf O O Hf O Hf O Hf O O O O O O Hf O O O O Hf Hf Hf O Hf O O Hf O O O Hf O Hf O O O Hf Hf O O Hf O Hf O O O Hf O Hf O O O Li In In O O O O Li Li Li O In In O", "tags": "0010101011011011001010000001111001010101011010001010001011110011101010112121222212122121111211212112121222112222121121221121221221221121111212111111111111111111", "positions_angstrom": [[5.346, 7.885, 5.425], [6.791, 5.822, 5.826], [6.573, 7.874, 9.568], [0.037, 2.566, 6.641], [5.33, 4.206, 11.175], [3.437, 4.273, 8.06], [7.692, 8.832, 13.376], [1.665, 0.792, 5.673], [3.879, 8.766, 11.385], [6.578, 2.095, 9.806], [1.586, 2.216, 6.435], [7.394, 5.291, 9.856], [9.219, 1.138, 12.637], [2.336, 8.826, 7.171], [7.706, 0.979, 9.452], [1.775, 3.521, 9.862], [7.77, 0.373, 6.274], [4.191, 5.452, 5.801], [7.74, 3.082, 11.853], [1.474, 7.513, 7.648], [5.238, 1.78, 12.051], [8.383, 5.905, 6.095], [7.542, 0.557, 7.869], [5.347, 9.317, 7.621], [9.937, 8.491, 5.885], [5.214, 8.133, 8.736], [2.143, 9.734, 5.81], [0.482, 6.517, 11.577], [5.189, 8.499, 12.306], [4.048, 8.249, 9.836], [9.149, 2.317, 11.511], [5.153, 6.782, 7.821], [8.458, 3.424, 7.96], [2.438, 1.997, 11.854], [2.932, 2.97, 8.875], [3.657, 10.343, 11.284], [5.375, 6.476, 6.224], [6.055, 7.118, 14.437], [8.534, 5.994, 7.72], [0.234, 9.015, 12.415], [9.028, 3.075, 6.462], [6.859, 9.45, 17.046], [9.968, 5.053, 9.57], [8.937, 9.77, 5.975], [2.648, 7.974, 12.036], [9.098, 7.178, 5.348], [3.725, 9.862, 5.369], [1.899, 6.135, 6.868], [9.13, 1.707, 9.995], [8.52, 4.809, 8.831], [6.452, 7.788, 13.046], [2.922, 4.879, 6.629], [5.168, 9.394, 5.993], [10.449, 7.977, 7.34], [6.768, 3.738, 16.076], [0.84, 8.941, 5.106], [7.647, 10.175, 10.399], [10.484, 3.208, 11.791], [7.981, 3.733, 15.011], [1.582, 3.324, 11.46], [6.382, 10.398, 5.56], [2.355, 1.893, 7.821], [1.11, 7.683, 12.549], [3.947, 2.068, 9.755], [6.208, 2.92, 11.194], [8.192, 1.866, 5.766], [3.829, 1.434, 11.253], [2.261, 3.598, 5.837], [1.228, 7.135, 9.219], [8.988, 4.465, 5.611], [10.457, 6.531, 10.073], [7.496, 6.844, 10.368], [4.056, 2.374, 22.375], [5.367, 3.849, 15.276], [2.767, 4.128, 22.745], [8.188, 9.229, 18.633], [1.391, 4.126, 21.275], [0.269, 9.377, 20.978], [8.049, 5.87, 20.784], [8.043, 9.372, 20.784], [1.694, 2.32, 17.0], [4.053, 9.374, 22.375], [4.109, 0.951, 18.678], [5.522, 5.876, 20.977], [5.207, 7.625, 22.796], [6.877, 4.098, 19.215], [2.795, 9.375, 20.792], [3.468, 3.047, 15.756], [0.095, 4.4, 15.314], [0.167, 4.219, 17.364], [6.89, 5.218, 16.814], [8.013, 7.623, 22.736], [9.558, 2.474, 17.1], [4.456, 1.321, 15.789], [1.39, 7.628, 21.276], [1.486, 5.9, 17.256], [2.762, 0.625, 22.746], [2.793, 9.564, 18.621], [4.41, 6.595, 17.652], [4.059, 5.874, 22.373], [9.332, 0.459, 18.552], [6.642, 4.126, 21.27], [6.84, 0.63, 19.079], [10.454, 7.627, 22.8], [5.209, 4.125, 22.797], [2.765, 7.628, 22.748], [9.326, 4.145, 18.9], [4.321, 9.334, 17.467], [9.302, 9.374, 22.367], [2.799, 5.878, 20.791], [0.271, 2.377, 20.979], [5.518, 9.377, 20.98], [6.77, 2.47, 17.122], [9.303, 2.376, 22.368], [5.534, 0.499, 17.286], [1.615, 4.949, 14.174], [5.205, 0.626, 22.799], [2.785, 2.404, 18.757], [8.012, 0.628, 22.732], [10.452, 0.626, 22.796], [0.255, 7.573, 17.595], [9.447, 5.936, 17.147], [8.014, 4.128, 22.745], [6.917, 7.554, 19.08], [6.635, 0.627, 21.267], [8.045, 2.384, 20.784], [0.255, 0.726, 17.16], [0.274, 5.878, 20.984], [10.456, 4.124, 22.798], [1.543, 0.71, 19.105], [1.388, 0.626, 21.274], [9.303, 5.874, 22.37], [9.571, 7.702, 19.132], [1.94, 7.654, 19.071], [6.637, 7.626, 21.266], [3.727, 3.891, 17.762], [2.942, 5.748, 18.58], [2.218, 2.989, 14.347], [3.212, 5.2, 15.251], [2.797, 2.373, 20.793], [7.977, 5.732, 18.648], [5.519, 2.377, 20.979], [8.148, 2.383, 18.668], [1.557, 4.103, 19.148], [2.18, 4.612, 12.22], [7.119, 6.804, 11.935], [3.901, 5.11, 11.577], [5.034, 5.993, 15.786], [8.141, 9.568, 15.321], [7.124, 0.792, 14.894], [9.044, 7.412, 10.187], [9.934, 0.383, 15.384], [9.257, 8.69, 16.821], [5.542, 1.248, 14.066], [5.569, 8.036, 17.834], [8.948, 5.335, 15.33], [1.326, 9.415, 17.233], [8.834, 1.95, 14.607], [8.945, 9.659, 11.844], [1.154, 6.95, 13.979]]}, "run_times": ["melt and quench of 2 cells with the learned potential PET-MAD, 64 runs (160 atoms): 4,083 to 8,524 s each on 4 vCPUs (AMD EPYC).", "r²SCAN relaxation, 127 runs (160 atoms): 105 to 904 s each on 16 vCPUs (AMD EPYC, Intel Xeon).", "HSE06 single point, 4 runs (160 atoms): 442 to 1,433 s each on 16 vCPUs (AMD EPYC, Intel Xeon)."]}